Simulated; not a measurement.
{"formula": "Ba2GeAs2", "space_group": "P2_1/c", "property": "point defect", "of": {"defect": "S on As's site", "site": ["As", "4e", 0.2363, 0.6003, 0.6637]}, "method": {"name": "r²SCAN+rVV10 supercell at one k-point, searched from several starting structures in PBEsol, corrected for its size, and set against HSE06's band edges", "program": "VASP 6.6.1, with our DFT code for the band edges and the permittivity, and pydefect 0.10.1 for the correction"}, "notes": ["Charges from +3 to −1 were calculated, in a supercell of 60 atoms whose images lie 9.7 Å apart. There, at one mean-value k-point, away from Γ, VASP relaxed 16 defect structures with PBEsol, and then, with r²SCAN+rVV10, the best at each charge that the defect held. A relaxation stops, often at its first step in the second functional, once it is predicted to gain under 4 meV more in the first or 8 meV in the second, and that gain is counted. One that runs out of steps may have up to 50 meV left. The size correction (after Kumagai and Oba) uses a static permittivity of 14.9 to 18.9 by axis. Of two sites it is on the one that is lowest at a charge of +1, by 0.03 eV in PBEsol. Its other charges were started only there, and on another site its levels may differ.", "Only the nearest neighbours are listed, so longer bonds may be left out."], "caution": "Some of these results are doubtful; see the notes after them.", "structure": {"cell": {"a": 8.743, "b": 9.69, "c": 7.662, "beta": 106.04}, "sites": [["Ba", "4e", 0.0034, 0.1418, 0.2577], ["Ba", "4e", 0.4824, 0.6625, 0.1022], ["Ge", "4e", 0.3604, 0.0318, 0.9756], ["As", "4e", 0.2363, 0.6003, 0.6637], ["As", "4e", 0.2436, 0.099, 0.6671]], "relaxed_in": "r²SCAN+rVV10", "starting_structure": "a calculated one from the Materials Project"}, "values": {"host_band_gap_eV": 0.91, "stable_charges": [1, -1], "further_charges_may_be_stable": true, "transition_levels": [{"charges": "+1/-1", "above_valence_band_eV": 0.61, "below_conduction_band_eV": 0.3}], "formation_energy_with_fermi_level_at_valence_band_top_eV": {"+1": 0.78, "-1": 2.01}, "formation_energy_with_fermi_level_in_mid_gap_eV": 1.23, "growth_for_these_energies": {"favours_the_defect": "most", "chemical_potentials_from_elements_at_0_K_eV": {"S": -2.51, "As": -0.39}, "in_equilibrium_with": ["elemental Ge", "solid BaS from the Materials Project"]}}, "ground_state": {"method": "r²SCAN+rVV10", "program": "our DFT code", "energy_above_hull_meV_per_atom": 0, "magnetic_order": "none"}, "notes_on_the_results": {"notes": ["Aligned by the mean electrostatic potential, HSE06's valence-band top lies 0.15 eV below r²SCAN+rVV10's, and its conduction-band bottom 0.10 eV above r²SCAN+rVV10's, whose gap is 0.66 eV with the supercell's settings. Unless it is said below, a deep level stays put while those edges move, so its depth changes by that edge's shift.", "The level (+1/−1) takes more than one electron at once, but there the charge 0 lies 0.01 eV higher with its electron self-trapped (and its self-interaction taken out), so near that a negative U isn't shown.", "At a charge of +1, it has 1 Ge at 2.35 Å, where As had 1 Ge at 2.40 Å. At a charge of −1, it has 5 Ba at 3.03 to 3.68 Å and 1 Ge at 3.19 Å, where As had 1 Ge at 2.40 Å and 3 Ba at 3.27 to 3.35 Å, and lies 0.7 Å off the site.", "The following capture's numbers are only for information, and aren't settled, since one of its two states is never stable. At a charge of 0 the defect can capture a hole from the valence-band top, which frees 0.63 eV. The atoms then move, by 3.8 amu^½ Å in mass-weighted distance, and give 0.24 eV to phonons, so the emission peaks at 0.39 eV. Of that relaxation, 0.04 eV is the correction for the cell's size, mostly for the ions' polarisation beyond it. The motion and its forces are only those within the cell. By the forces that set off that motion, the phonons' mean energy is 18 meV, and so the Huang–Rhys factor is 13. That makes the band 0.16 eV wide at half its height in the cold, and 0.27 eV at 300 K. The two states' parabolas cross 0.16 eV up, which is the classical barrier to capture without light. Any error in HSE06's gap passes into these energies. This capture is at the level (+1/0), 0.63 eV above the valence-band top and 0.29 eV below the conduction-band bottom. That isn't among the levels above, since the state at a charge of 0 misses being stable by 0.01 eV where it comes nearest. In that state the electron traps itself. 18% of its orbital is on one Ge, with 17% on another Ge and 13% in all on two As nearby. The first Ge's 2 bonds to As, of 2.38 Å, lengthen by 0.05 Å, and its bond to Ge, of 2.47 Å, lengthens by 0.11 Å.", "With the Fermi level at the valence-band top, the formation energy is 1.41 eV at a charge of 0. By these runs that charge is never stable.", "The remaining notes are on the crystal's structure and ground state.", "At its size, the gap in r²SCAN+rVV10 is typically 20 to 40% too narrow, by our tests, and can be under half the real one."], "on_the_method": {"known_error": "Twenty donors' levels were 0.15 eV from measured ones on average, but the seven deeper than 0.1 eV were 0.4 off and the worst 1.4; formation energies were 0.5 eV off for Schottky and Frenkel pairs, nearly all in halides, and a like calculation of neutral oxygen vacancies was 0.8 eV off."}}, "run_times": {"this_property": ["Our DFT code, r²SCAN single point (20 atoms, 16 k-points): 16 s on 4 vCPUs (AMD EPYC).", "Our DFT code, r²SCAN single point (20 atoms, 72 k-points): 14 s on 16 vCPUs (AMD EPYC).", "Our DFT code, r²SCAN single point with band energies, 3 runs (20 atoms, 40 k-points): from 13 s (bands at 29 k-points) to 34 s (bands at 99 k-points) on 16 vCPUs (AMD EPYC), summing to 62 s.", "Our DFT code, HSE06 single point with band energies (20 atoms, 24 k-points, bands at 3 k-points): 4.5 min on 32 vCPUs (AMD EPYC).", "Our DFT code, r²SCAN single point with band energies (20 atoms, 36 k-points, bands at 4 k-points): 10 s on 16 vCPUs (Intel Xeon).", "Our DFT code, r²SCAN DFPT Γ-point phonons, permittivity and Born charges with their ground state (20 atoms, 40 k-points, further k-points of its own for the field's response): 3.9 min on 16 vCPUs (AMD EPYC).", "pydefect, finite-size charge corrections, 33 runs: 2 to 6 s each on 4 vCPUs (AMD EPYC), summing to 88 s.", "Its runs, timed or not, include those on the perfect crystal, and any on an element, but not those behind its hull of competing phases."]}}